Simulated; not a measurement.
{"formula": "Ag4Sb3Se8", "space_group": "R-3m", "property": "Mössbauer parameters", "of": {"nucleus": "121Sb"}, "method": {"name": "r²SCAN+rVV10", "program": "dft", "known_error": "In our tests its isomer shifts missed 16 measured ones by 0.5 mm/s on average, and its quadrupole couplings missed 83 measured ones of various elements, three of them Sb's, by 10% in the median."}, "notes": ["The parameters are for atoms at rest. Velocities are for the γ ray of 37.13 keV. The coupling is eQVzz, for the ground level's tabulated quadrupole moment Q of −543 mb (Stone, IAEA, INDC(NDS)-0833, 2021).", "The isomer shift is against InSb, from the density at the nucleus by a straight line that is fitted to the measured shifts of 16 sites. In our tests that line put InSb itself at +0.47 mm/s, and not at zero. How well it ranks similar crystals hasn't been tested.", "Spin–orbit coupling is left out, which can move the gradients at and beside Sb. In our tests it moved some heavy elements' by next to nothing, and Bi's in Bi₂Se₃ by over half."], "values": {"sites": {"Sb": {"isomer_shift_mm_per_s": -5.65, "quadrupole_coupling_mm_per_s": -1.52, "Vzz_1e21_V_per_m2": 3.47, "asymmetry": 0.07, "Vzz_axis": "at 17° to its shortest bond (to Se)"}}}, "structure": {"cell": {"a": 7.935, "c": 20.688}, "sites": [["Ag", "3a", 0, 0, 0], ["Ag", "3b", 0, 0, 0.5], ["Ag", "6c", 0, 0, 0.3671], ["Sb", "9d", 0.5, 0, 0.5], ["Se", "6c", 0, 0, 0.245], ["Se", "18h", 0.1581, 0.8419, 0.0842]], "relaxed_in": "r²SCAN+rVV10", "starting_structure": "a calculated one from the Alexandria database"}, "ground_state": {"method": "r²SCAN+rVV10", "program": "dft", "energy_above_hull_meV_per_atom": 74, "magnetic_order": "none"}, "notes_on_the_results": {"notes": ["By Löwdin's projections, Sb's valence shell holds 1.83 s and 2.47 p electrons, of which the p orbital along the axis of Vzz holds 0.80 electrons, and the two across it 0.83 each on average. These counts move charge from anions to cations, so they compare only between sites with like neighbours, and to about 0.03 electron. In our tests an imbalance of under 0.2 electron followed the gradient poorly. In a few test crystals an s electron was worth about −19 mm/s of shift, and a p electron +1."]}, "run_times": {"this_property": ["r²SCAN+rVV10 single point with electric field gradients, 2 runs (15 atoms): 20 s (320 k-points) and 28 s (8×8×8 k-mesh) on 16 vCPUs (Intel Xeon).", "r²SCAN+rVV10 single point (15 atoms, 320 k-points): 44 s on 16 vCPUs (Intel Xeon).", "Together these used 25 vCPU-minutes."]}}